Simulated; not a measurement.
{"formula": "MoB2O6", "space_group": "Ibam", "property": "band gap under pressure", "method": {"name": "r²SCAN, from cells of slightly less and more volume with the shape and atoms relaxed, at 0 K", "program": "dft", "known_error": "In our tests of r²SCAN on nine mostly stiff crystals without moments, the gap's dE/d ln V was on average 1.0 eV from the measured one and its dE/dP 7 meV per GPa, though a soft crystal's error per GPa can be many times that."}, "notes": ["The remaining notes are on the crystal's structure and ground state.", "The gap in r²SCAN is typically 20 to 30% too narrow, by our tests."], "caution": "Some of these results are doubtful; see the notes after them.", "structure": {"cell": {"a": 4.384, "b": 10.228, "c": 8.941}, "sites": [["Mo", "4a", 0, 0, 0.25], ["B", "8j", 0.1539, 0.1872, 0], ["O", "8j", 0.1673, 0.7994, 0], ["O", "16k", 0.2355, 0.0983, 0.1349]], "relaxed_in": "r²SCAN", "starting_structure": "a calculated one from the Alexandria database"}, "values": {"gap_slope_with_pressure_meV_per_GPa": -9.7, "gap_slope_with_log_volume_eV": 0.59, "least_direct_gap_slope_with_log_volume_eV": 0.55, "hydrostatic_bulk_modulus_GPa": 60.9}, "ground_state": {"method": "r²SCAN", "program": "dft", "energy_above_hull_meV_per_atom": 95, "band_gap_eV": 2.88, "magnetic_order": "none"}, "notes_on_the_results": {"notes": ["With 2% less and more volume (steps of 0.02 in ln V), and the shape and atoms relaxed, the pressure changes by +1.26 and −1.18 GPa, which is a bulk modulus of 60.9 GPa. Each 1% of volume changes a by 0.44%, b by 0.37% and c by 0.19%.", "The r²SCAN gap changes by −12 meV when squeezed and by +12 meV when stretched, so dE/d ln V is 0.59 eV and dE/dP is −9.7 meV per GPa.", "The least direct gap changes by −11 meV when squeezed and by +11 meV when stretched, so its dE/d ln V is 0.55 eV and its dE/dP is −9.0 meV per GPa.", "A slope of under 1 eV in the volume is within the method's error, so even its sign is unsure."]}, "run_times": {"this_property": ["r²SCAN relaxation in a fixed cell, 6 runs (18 atoms, 288 k-points): from 13 s (2 steps) to 31 s (5 steps) on 16 vCPUs (Intel Xeon), summing to 1.9 min.", "r²SCAN single point with band energies, 3 runs (18 atoms, bands at 60 k-points): from 6 s to 11 s (both of those: 48 k-points) on 16 vCPUs (Intel Xeon), summing to 23 s.", "Together these used 37 vCPU-minutes."]}}